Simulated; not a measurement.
{"series": "NiH(tmeda)Cl* → Ni(tmeda)Cl* + H* (tmeda is tetramethylethylenediamine, C6H16N2), on the clean faces of conductors", "what_changes": "the face", "about": "These values are gathered from the members' own records, and the series may have further members that aren't given here. A pair of members is compared in the methods that have both. The methods disagree on it if two put it in opposite orders, each by more than any stated margin, and it's otherwise too close to tell if one is within that margin. Signs are counted likewise. A percentage is null where the mean size is within the margin. Agreement between methods doesn't show that they're right.", "quantities": [{"quantity": "the reaction's energy, in eV", "methods_and_checks": ["Plane-wave PAW DFT. rev-vdW-DF2 made the structures and vibrations, from starts that learned potentials proposed, and r²SCAN+rVV10, optB88-vdW and RPBE are single points on those structures. optB88-vdW is close kin to rev-vdW-DF2, so their agreement shows little, and RPBE has no dispersion, so it binds large fragments too weakly. A star marks what is adsorbed. Each fragment is alone in its cell on a clean face, where a film that grows is crowded and rough. Energies are electronic, with no zero-point energy unless they say so. Against 9 binding energies of H, O and small molecules on Ru, Rh and Ir, derived from measurements, the mean absolute error was 0.33 eV (29% of the mean size) in rev-vdW-DF2, 0.49 (43%) in r²SCAN+rVV10, 0.33 (29%) in optB88-vdW and 0.29 (25%) in RPBE. In rev-vdW-DF2, all of them were too strong. RPBE's error is mostly that of NH₃ and two alkanes, which it binds too weakly or not at all. In rev-vdW-DF2, 7 differences between them of over 0.2 eV (0.61 on average) were 25% off, and 100% had the right sign. So rev-vdW-DF2 missed our pass mark (0.2 eV and 25%, with differences under 50% off and 85% right in sign). Trends between faces are barely tested. No measured case had a halogen, a precursor or a large ligand, or was on Mo or a compound. In all 26 whole reactions that were checked against tabulated enthalpies (of metal halides, carbonyls and RuO₄), all four methods put the way from the gaseous precursor to the film too far uphill, by a mean 1.6 to 1.9 eV a molecule (47% to 57% of the mean size). Their spread doesn't show this error, and how it's shared among the steps is unknown."], "members": [{"member": "Ni(111)", "rev-vdW-DF2": 0.06, "r²SCAN+rVV10": -0.01, "optB88-vdW": -0.02, "RPBE": -0.04}, {"member": "NiAl(100)", "rev-vdW-DF2": 0.1, "r²SCAN+rVV10": 0.21, "optB88-vdW": 0.07, "RPBE": 0.06}, {"member": "NiAl(110)", "rev-vdW-DF2": 0.13, "r²SCAN+rVV10": 0.1, "optB88-vdW": 0.17, "RPBE": 0.24}, {"member": "Ni₂Al₃(10-11)", "rev-vdW-DF2": -0.02, "r²SCAN+rVV10": 0.06, "optB88-vdW": -0.05, "RPBE": -0.12}], "agreement": {"margin": 0.05, "all methods but RPBE": {"on_each_member's_sign": {"agree": 2, "disagree": 0, "too_close_to_tell": 2}, "on_each_pair's_order": {"agree": 2, "disagree": 2, "too_close_to_tell": 2}}, "all methods": {"on_each_member's_sign": {"agree": 2, "disagree": 1, "too_close_to_tell": 1}, "on_each_pair's_order": {"agree": 2, "disagree": 2, "too_close_to_tell": 2}}, "r²SCAN+rVV10 against rev-vdW-DF2": {"on_each_member's_sign": {"agree": 2, "disagree": 0, "too_close_to_tell": 2}, "on_each_pair's_order": {"agree": 2, "disagree": 1, "too_close_to_tell": 3}, "mean_difference": 0.0225, "mean_absolute_difference_as_percent_of_the_mean_size": 93.5, "mean_absolute_difference_in_changes_between_members_as_percent_of_their_mean_size": 132.7}, "optB88-vdW against rev-vdW-DF2": {"on_each_member's_sign": {"agree": 2, "disagree": 0, "too_close_to_tell": 2}, "on_each_pair's_order": {"agree": 3, "disagree": 0, "too_close_to_tell": 3}, "mean_difference": -0.025, "mean_absolute_difference_as_percent_of_the_mean_size": 58.1, "mean_absolute_difference_in_changes_between_members_as_percent_of_their_mean_size": 73.5}, "RPBE against rev-vdW-DF2": {"on_each_member's_sign": {"agree": 2, "disagree": 0, "too_close_to_tell": 2}, "on_each_pair's_order": {"agree": 4, "disagree": 0, "too_close_to_tell": 2}, "mean_difference": -0.0325, "mean_absolute_difference_as_percent_of_the_mean_size": 112.9, "mean_absolute_difference_in_changes_between_members_as_percent_of_their_mean_size": 140.8}}}, {"quantity": "the barrier, as the rise from the reactants to the highest of them, the top and the products, in eV", "methods_and_checks": ["Plane-wave PAW DFT. rev-vdW-DF2 made the structures and vibrations, from starts that learned potentials proposed, and r²SCAN+rVV10, optB88-vdW and RPBE are single points on those structures. optB88-vdW is close kin to rev-vdW-DF2, so their agreement shows little, and RPBE has no dispersion, so it binds large fragments too weakly. A star marks what is adsorbed. Each fragment is alone in its cell on a clean face, where a film that grows is crowded and rough. Energies are electronic, with no zero-point energy unless they say so. Against 15 barriers of small molecules on Ru, Rh, Ir and NiAl, derived from measurements (three are those of functionals that match molecular beams, one of them RPBE), the mean absolute error was 0.41 eV (46% of the mean size) in rev-vdW-DF2, 0.50 (55%) in r²SCAN+rVV10, 0.35 (39%) in optB88-vdW and 0.16 (18%) in RPBE. On average rev-vdW-DF2 put the 7 from the gas 0.56 eV (77%) too low, the 5 splittings on the surface 0.29 eV (31%) too low and the 3 recombinations 0.28 eV (22%) too high. In rev-vdW-DF2, 29 differences between them of over 0.2 eV (0.87 on average) were 58% off, and 86% had the right sign. So rev-vdW-DF2 missed our pass mark (0.2 eV and 25%, with differences under 50% off and 85% right in sign). RPBE met it. Trends between faces are barely tested. No measured case had a halogen, a precursor or a large ligand, or was on Mo or a silicide. In all 26 whole reactions that were checked against tabulated enthalpies (of metal halides, carbonyls and RuO₄), all four methods put the way from the gaseous precursor to the film too far uphill, by a mean 1.6 to 1.9 eV a molecule (47% to 57% of the mean size). Their spread doesn't show this error, and how it's shared among the steps is unknown."], "members": [{"member": "Ni(111)", "rev-vdW-DF2": 0.29, "r²SCAN+rVV10": 0.21, "optB88-vdW": 0.23, "RPBE": 0.17}, {"member": "NiAl(100)", "rev-vdW-DF2": 0.5, "r²SCAN+rVV10": 0.61, "optB88-vdW": 0.48, "RPBE": 0.49}, {"member": "NiAl(110)", "note": "Further bonds part past its top.", "rev-vdW-DF2": 0.5, "r²SCAN+rVV10": 0.5, "optB88-vdW": 0.54, "RPBE": 0.55}, {"member": "Ni₂Al₃(10-11)", "rev-vdW-DF2": 0.51, "r²SCAN+rVV10": 0.61, "optB88-vdW": 0.49, "RPBE": 0.48}], "agreement": {"margin": 0.05, "all methods but RPBE": {"on_each_member's_sign": {"agree": 4, "disagree": 0}, "on_each_pair's_order": {"agree": 3, "disagree": 1, "too_close_to_tell": 2}}, "all methods": {"on_each_member's_sign": {"agree": 4, "disagree": 0}, "on_each_pair's_order": {"agree": 3, "disagree": 2, "too_close_to_tell": 1}}, "r²SCAN+rVV10 against rev-vdW-DF2": {"on_each_member's_sign": {"agree": 4, "disagree": 0}, "on_each_pair's_order": {"agree": 3, "disagree": 0, "too_close_to_tell": 3}, "mean_difference": 0.0325, "mean_absolute_difference_as_percent_of_the_mean_size": 16.1, "mean_absolute_difference_in_changes_between_members_as_percent_of_their_mean_size": 101.5}, "optB88-vdW against rev-vdW-DF2": {"on_each_member's_sign": {"agree": 4, "disagree": 0}, "on_each_pair's_order": {"agree": 3, "disagree": 0, "too_close_to_tell": 3}, "mean_difference": -0.015, "mean_absolute_difference_as_percent_of_the_mean_size": 7.8, "mean_absolute_difference_in_changes_between_members_as_percent_of_their_mean_size": 45.5}, "RPBE against rev-vdW-DF2": {"on_each_member's_sign": {"agree": 4, "disagree": 0}, "on_each_pair's_order": {"agree": 3, "disagree": 0, "too_close_to_tell": 3}, "mean_difference": -0.0275, "mean_absolute_difference_as_percent_of_the_mean_size": 11.7, "mean_absolute_difference_in_changes_between_members_as_percent_of_their_mean_size": 80.3}}}]}